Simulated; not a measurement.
{"property": "formation energy and charge levels of a defect in a 2D semiconductor or insulator", "host": "monolayer MoTe₂ (2H)", "formula": "MoTe2", "defect": "La on a site of Te", "symbol": "La_Te", "series": ["Atoms on a site of Te, in monolayer MoTe₂, with what is put in changing", "Monolayers with La on the site of an anion, with the host changing"], "method": "Plane-wave PAW DFT in our DFT code, on a free-standing monolayer that repeats only in its plane, with no symmetry and no vibrations. r²SCAN+rVV10 made 101 rough relaxations in a cell of 36 sites at one k-point, from different sites, remade bonds, random moves and net spins, and from the lowest neutral shapes among 120 relaxations in a learned potential. The search had no starts from the learned potential PET-MAD. In 3,051 other cases its starts gave a neutral form over 0.1 eV (4% of a typical gap) below the other first starts' in 1.0%, and such a form of another defect in 2.4%. That test covered only neutral states. r²SCAN+rVV10 relaxed the lowest few at each charge in the main cell of 108 sites at Γ, and HSE06, which has no dispersion here, relaxed the lowest few of those, and each charge's shape at the next. r²SCAN+rVV10 also tried HSE06's lowest. rev-vdW-DF2 relaxed only r²SCAN+rVV10's lowest, or failing that HSE06's. Each of these three functionals has its own lattice, which is held. Forces were brought under 0.025 eV/Å. The charges from −2 to +2 were tried. The screened hybrid is a single point on HSE06's structure. It is r²SCAN with a share of exact exchange that follows the sheet's calculated screening, from 5% at short range to 100% at long range. Spin–orbit coupling is only in the values that name it, which are single points with any moment along the normal. Each listed charge's lowest state in the main cell was tested by our DFT code's search for lower electronic states. A charged cell is corrected to a lone defect by our own form of the dielectric-slab correction (after Komsa and others, Phys. Rev. X 4, 031044), with r²SCAN+rVV10's static polarisabilities and the far atoms' potentials.", "lab_check_and_known_error": "This kind missed its lab check for levels, sites and ionisation energies, and passed it for the type of doping. The levels were measured by tunnelling in Mo and W dichalcogenides on substrates, while these sheets are free, and are themselves uncertain by 0.1 to 0.35 eV. With spin–orbit shifts added, HSE06's one-electron levels missed 21 measured depths by 0.30 eV on average (14% of the gap, against a mark of 10%), mostly by being shallower, and ordered 87% of clearly different pairs rightly. Its charge transition levels missed 12 by 0.29 eV (15%), the screened hybrid's by 0.27 (14%), and both ordered only 55% rightly. HSE06 had the measured type of doping in 24 of 26 cases, and the site, shape or spin in 10 of 14, some of them measured on thicker crystals, and two hosts' ionisation energies missed by 3% on average. Before doubtful measurements were set aside those were 25 of 29, 10 of 15 and, for three hosts, 6%. No formation energy was checked against a measurement. In r²SCAN+rVV10, and mostly in Mo and W dichalcogenides, a cell about twice as large moved formation energies and levels by 0.02 eV on average (under 1% of the mean energy or gap), though a shallow carrier's can move by 0.2. In that functional VASP repeated 49 formation energies to 0.02 eV on average (0.7% of their mean size), and 99 levels to under 0.01 eV (0.3% of the gap). In 59 cases from across this kind, a search with three times the starts found an HSE06 state that was over 0.1 eV lower (4% of a typical gap) at 10 of 195 charges, by up to 0.85 eV, though at none in a Mo or W dichalcogenide.", "definitions": "A defect counts as named while its guests stay near their sites and no other atom leaves its own by most of a bond. Other defects of the same atoms, such as swaps, weren't searched in full. Charge transition levels are thermodynamic, between the lowest shapes and spins found at each charge, and include the weakly screened energy of charging a sheet in vacuum. Of the band gaps, only the screened hybrid's and G₀W₀'s have that energy too, so a level just beyond another method's edge (a negative depth) can be inside a free sheet's gap. The screened hybrid's depths can be a few tenths of an eV too large, as its gap is mostly wider than G₀W₀'s and lacks spin–orbit coupling. A substrate or a dielectric would narrow the gap, and make donors and acceptors shallower. A carrier spreads over the cell if its mean weight on the outer half of the atoms is over 60% of that on all. A charge that is only such a carrier isn't counted, and a method that doesn't hold a charge has no value for its levels. A defect that is positive at mid-gap acts as a donor, and one that is negative as an acceptor, while a neutral one may still be a deep trap. There two charges are given where a level lies within 0.1 eV, and a neutral defect's spread carrier counts as given up. The screening length is 2π times the in-plane polarisability. One-electron levels are Kohn–Sham eigenvalues above that method's valence band, aligned by the far atoms with no charge correction. They're among the ten bands on either side of the last filled one, less those that spread over the cell. Without spin or spin–orbit coupling each holds two electrons. HSE06's solid reservoirs have r²SCAN+rVV10's cells, which are scaled to its own minimum unless they hold layers, chains or molecules. In a limit that is rich in one of the host's elements, the monolayer sets the other's, and no further compound is considered. A method in which the monolayer is unstable against its elements has no such limits. Heights count from the bent sheet, and nearest atoms are in Å from the defect's middle, with z along the normal. Moments are Hirshfeld's. A small v is a vacancy.", "notes": ["In HSE06 the level to the charge +2 lies well inside the valence band, and isn't listed.", "In r²SCAN+rVV10 the level to the charge -2 lies well inside the conduction band, and isn't listed."], "host_values": {"lattice_constants_Å": {"HSE06": [3.512], "r²SCAN+rVV10": [3.54], "rev-vdW-DF2": [3.538]}, "bonds_in_HSE06_Å": {"Mo–Te": [2.7]}, "band_gap_eV": {"HSE06": 1.57, "screened hybrid": 1.9, "r²SCAN+rVV10": 1.17, "rev-vdW-DF2": 1.11, "r²SCAN+rVV10 with spin–orbit coupling": 1.04, "G₀W₀ from r²SCAN, on HSE06's structure": 1.67}, "valence_band_from_the_vacuum_eV": {"HSE06": -5.22, "screened hybrid": -5.4, "r²SCAN+rVV10": -5.08, "rev-vdW-DF2": -5.08, "r²SCAN+rVV10 with spin–orbit coupling": -4.95}, "static_screening_length_in_r²SCAN+rVV10_Å": 67.6, "carriers_trapped_by_the_perfect_sheet": {"about": "In the same cells and methods, the sheet with no defect was searched for a pair of holes or of electrons that traps itself, from joined atoms and broken bonds, and in HSE06 for a single carrier, from a few distortions. A positive depth means that they are lower trapped than in the band, and a negative one that the state is metastable. No barrier to trapping was calculated, and none of this was checked against a measurement.", "states": [{"carriers": "an electron", "structure_in_HSE06": "No bond is made or broken. The largest moment is 0.78 μB, on Mo.", "transition": "(0/-1)", "below_the_conduction_band_eV": {"HSE06": -0.06, "screened hybrid": 0.02}}, {"carriers": "two electrons", "structure_in_HSE06": "No bond is made or broken. The largest moment is 0.80 μB, on Mo.", "transition": "(0/-2)", "below_the_conduction_band_eV": {"HSE06": -0.33, "screened hybrid": -0.24}}]}, "formation_energy_eV_per_formula_unit": {"HSE06": -1.0, "r²SCAN+rVV10": -0.66, "rev-vdW-DF2": -0.53}}, "formation_energy_when_neutral_eV": {"from double-hcp La and solid Te (P3_121)": {"HSE06": 0.41, "r²SCAN+rVV10": 0.39, "rev-vdW-DF2": 0.55}, "on the two limits": "They are lower bounds, since a guest's own compounds with the host's elements may form first, which can raise them by several eV.", "Mo-rich, with La from double-hcp La": {"HSE06": -0.09, "r²SCAN+rVV10": 0.06, "rev-vdW-DF2": 0.28}, "Te-rich, with La from double-hcp La": {"HSE06": 0.41, "r²SCAN+rVV10": 0.39, "rev-vdW-DF2": 0.55}}, "charge_with_the_Fermi_level_at_mid_gap": {"HSE06": "0", "screened hybrid": "0", "r²SCAN+rVV10": "0", "rev-vdW-DF2": "0"}, "charges_stable_within_the_gap": {"HSE06": [1, 0, -1], "screened hybrid": [1, 0, -1]}, "charge_transition_levels": [{"transition": "(+1/0)", "from_the_vacuum_eV": {"HSE06": -4.79, "screened hybrid": -4.74, "r²SCAN+rVV10": -4.81, "rev-vdW-DF2": -4.91, "r²SCAN+rVV10 with spin–orbit coupling": -4.79}, "above_the_valence_band_eV": {"HSE06": 0.43, "screened hybrid": 0.66, "r²SCAN+rVV10": 0.26, "rev-vdW-DF2": 0.17, "r²SCAN+rVV10 with spin–orbit coupling": 0.15}, "below_the_conduction_band_eV": {"HSE06": 1.14, "screened hybrid": 1.25, "r²SCAN+rVV10": 0.91, "rev-vdW-DF2": 0.94, "r²SCAN+rVV10 with spin–orbit coupling": 0.88}}, {"transition": "(0/-1)", "from_the_vacuum_eV": {"HSE06": -4.06, "screened hybrid": -4.02, "r²SCAN+rVV10": -4.09, "rev-vdW-DF2": -4.18, "r²SCAN+rVV10 with spin–orbit coupling": -4.07}, "above_the_valence_band_eV": {"HSE06": 1.15, "screened hybrid": 1.38, "r²SCAN+rVV10": 0.99, "rev-vdW-DF2": 0.9, "r²SCAN+rVV10 with spin–orbit coupling": 0.87}, "below_the_conduction_band_eV": {"HSE06": 0.42, "screened hybrid": 0.52, "r²SCAN+rVV10": 0.19, "rev-vdW-DF2": 0.21, "r²SCAN+rVV10 with spin–orbit coupling": 0.17}}], "agreement_of_the_methods": "HSE06, r²SCAN+rVV10 and rev-vdW-DF2 agree on the sign of the formation energy from the elements, and span 0.16 eV, or 29% of the largest. HSE06, screened hybrid, r²SCAN+rVV10 and rev-vdW-DF2 agree on its charge at mid-gap. From the vacuum, the 4 functionals' (+1/0) levels span 0.17 eV, or 11% of HSE06's gap. From the vacuum, the 4 functionals' (0/-1) levels span 0.16 eV, or 10% of HSE06's gap.", "states": [{"charge": 1, "method": "HSE06", "net_spin_μB": 2, "structure": "One La lies 0.60 Å outwards from a site of Te, with 3 Mo at 3.14 Å and 6 Te at 3.45 Å.", "largest_moments_μB": ["Mo 0.59", "Mo 0.59", "Mo 0.59", "La 0.31", "Mo -0.14", "Mo -0.14", "Mo -0.14"], "Bader_charges_e": ["La +1.48"], "one_electron_levels_in_the_gap_eV": {"HSE06": ["0.99 (×2): down, empty, 55% on Mo, 26% on Te, 19% on La"], "r²SCAN+rVV10 with spin–orbit coupling": ["0.54 (×2): empty"]}, "charge_correction_eV": 0.73, "nearest_atoms": ["La 0.00 0.00 2.30", "Mo 0.00 -1.92 -0.18", "Mo -1.67 0.96 -0.18", "Mo 1.66 0.96 -0.18", "Te -1.69 2.95 1.71", "Te 1.71 -2.94 1.71", "Te 3.40 -0.01 1.71", "Te 1.69 2.95 1.71", "Te -1.71 -2.94 1.71", "Te -3.40 -0.01 1.71", "Te 0.00 0.00 -2.04"], "next_states_found": [{"higher_by_eV": {"HSE06": 0.09}, "net_spin_μB": 0, "structure": "One La lies 0.59 Å outwards and 0.09 Å sideways from a site of Te, with 3 Mo at 3.08 and 3.16 (×2) Å and 6 Te at 3.38 (×2), 3.43 (×2) and 3.54 (×2) Å. Its moments are opposed (a broken-symmetry state), so this isn't a true gap between multiplets."}, {"higher_by_eV": {"HSE06": 0.16}, "net_spin_μB": 0, "structure": "One La lies 0.61 Å outwards and 0.19 Å sideways from a site of Te, with 3 Mo at 3.05 and 3.18 (×2) Å and 6 Te at 3.31 (×2), 3.40 (×2) and 3.63 (×2) Å. Of the host's atoms, these have drawn together: Mo–Mo from 3.51 to 3.08 Å."}]}, {"charge": 0, "method": "HSE06", "net_spin_μB": 1, "structure": "One La lies 0.52 Å outwards and 0.09 Å sideways from a site of Te, with 3 Mo at 3.07 (×2) and 3.13 Å and 6 Te at 3.36 (×2), 3.46 (×2) and 3.51 (×2) Å.", "largest_moments_μB": ["Mo 0.82", "Mo -0.16", "Mo -0.15", "Mo 0.13", "La 0.12", "Mo 0.10", "Mo 0.05"], "Bader_charges_e": ["La +1.38"], "one_electron_levels_in_the_gap_eV": {"HSE06": ["0.14: up, filled, 64% on Mo, 28% on Te, 8% on La", "0.20: up, filled, 62% on Mo, 27% on Te, 11% on La", "0.35: down, filled, 59% on Mo, 26% on Te, 15% on La", "1.22: down, empty, 56% on Mo, 26% on Te, 18% on La"], "r²SCAN+rVV10 with spin–orbit coupling": ["0.11: filled", "0.18: filled", "0.27: filled", "0.75: empty"]}, "nearest_atoms": ["La 0.00 0.00 2.22", "Mo -1.75 1.02 -0.17", "Mo 1.59 1.10 -0.17", "Mo -0.14 -1.92 -0.17", "Te 1.61 -2.90 1.71", "Te 3.32 0.06 1.71", "Te -3.47 0.02 1.71", "Te -1.75 3.01 1.71", "Te 1.62 3.03 1.73", "Te -1.81 -2.91 1.73", "Te -0.08 0.05 -2.00"], "next_states_found": [{"higher_by_eV": {"HSE06": 0.22}, "net_spin_μB": 1, "structure": "One La lies 0.11 Å outwards from a site of Te, with 3 Mo at 3.14 Å and 7 Te at 3.16 and 3.48 (×6) Å."}]}, {"charge": -1, "method": "HSE06", "net_spin_μB": 0, "structure": "One La lies 0.43 Å outwards from a site of Te, with 3 Mo at 3.06 Å and 7 Te at 3.45 (×6) and 4.09 Å.", "Bader_charges_e": ["La +1.30"], "one_electron_levels_in_the_gap_eV": {"HSE06": ["0.48 (×2): filled, 61% on Mo, 25% on Te, 14% on La"], "r²SCAN+rVV10 with spin–orbit coupling": ["0.44 (×4): filled"]}, "charge_correction_eV": 0.59, "nearest_atoms": ["La 0.00 0.00 2.14", "Mo 0.00 -2.01 -0.17", "Mo -1.74 1.00 -0.17", "Mo 1.74 1.00 -0.17", "Te -1.70 2.97 1.72", "Te 1.72 -2.96 1.72", "Te 3.42 -0.01 1.72", "Te 1.70 2.97 1.72", "Te -1.72 -2.96 1.72", "Te -3.42 -0.01 1.72", "Te 0.00 0.00 -1.95"], "next_states_found": [{"higher_by_eV": {"HSE06": 0.34}, "net_spin_μB": 2, "structure": "One La lies 0.06 Å outwards and 0.10 Å sideways from a site of Te, with 4 Mo at 3.08, 3.11, 3.24 and 4.32 Å and 7 Te at 3.14, 3.44 (×2), 3.45, 3.48, 3.56 and 3.61 Å. Of the host's atoms, these have drawn together: Mo–Mo from 3.51 to 3.10 Å and Mo–Mo from 3.51 to 3.15 Å."}]}], "lowest_neutral_shapes_of_the_search": [{"method": "r²SCAN+rVV10, roughly, in the small cell", "above_the_lowest_eV": 0.0, "net_spin_μB": 1, "structure": "One La lies 0.53 Å outwards and 0.10 Å sideways from a site of Te, with 3 Mo at 3.06 and 3.10 (×2) Å and 6 Te at 3.39, 3.41, 3.44, 3.46 and 3.56 (×2) Å."}, {"method": "r²SCAN+rVV10, roughly, in the small cell", "above_the_lowest_eV": 0.1, "net_spin_μB": 1, "structure": "One La lies 0.11 Å outwards from a site of Te, with 3 Mo at 3.14 and 3.16 (×2) Å and 7 Te at 3.17, 3.48 (×2), 3.51 (×2) and 3.53 (×2) Å."}, {"method": "r²SCAN+rVV10, roughly, in the small cell", "above_the_lowest_eV": 1.0, "net_spin_μB": 1, "structure": "One Mo lies 0.05 Å from the sheet's middle plane, in a hollow, with 2 Mo at 2.63 Å, 6 Te at 2.71 (×4), 2.87 and 2.92 Å and 1 La at 3.93 Å. One La lies 0.18 Å sideways from a site of Te, with 3 Mo at 3.09 (×2) and 3.93 Å and 7 Te at 3.14, 3.42 (×2), 3.44 (×2) and 3.69 (×2) Å. A site of Mo is empty, and around it Te–Te is 3.54 (×2), 3.67 (×2), 3.76 and 3.87 Å, against 3.54 and 3.59 Å in the perfect sheet. Those two sites are 2.72 Å apart."}], "run_times": ["r²SCAN+rVV10 single point in our DFT code (36 atoms): 14 s on 4 vCPUs (AMD EPYC).", "r²SCAN+rVV10 rough relaxations of the search, up to eight in turn, in our DFT code, 22 runs (36 atoms): 40 to 4,920 s each on 4 vCPUs (AMD EPYC 9755).", "relaxations with a learned potential, and not DFT (36 atoms): 8 s on one shared H100.", "r²SCAN+rVV10 single point in our DFT code, 6 runs (108 atoms): 43 to 284 s each on 16 vCPUs (AMD EPYC, AMD EPYC 9755).", "r²SCAN+rVV10 relaxation in our DFT code, 14 runs (108 atoms): 177 to 593 s each on 16 vCPUs (AMD EPYC 9755).", "HSE06 single point in our DFT code (108 atoms): 14 s on one H100.", "HSE06 relaxation in our DFT code, 10 runs (108 atoms): 15 to 49 s each on one H100.", "HSE06 search for a lower electronic state in our DFT code, 4 runs (108 atoms): 55 to 88 s each on one H100.", "r²SCAN+rVV10 search for a lower electronic state in our DFT code, 5 runs (108 atoms): 686 to 2,684 s each on 16 vCPUs (AMD EPYC 9755).", "screened hybrid single point in our DFT code (108 atoms): 31 s on one H200.", "screened hybrid single point with a search for a lower electronic state in our DFT code, 4 runs (108 atoms): 72 to 173 s each on one H100.", "rev-vdW-DF2 single point in our DFT code (108 atoms): 26 s on 16 vCPUs (AMD EPYC).", "rev-vdW-DF2 relaxation with a search for a lower electronic state in our DFT code, 4 runs (108 atoms): 194 to 592 s each on 16 vCPUs (AMD EPYC 9755).", "r²SCAN+rVV10 spin–orbit single point in our DFT code (108 atoms): 15 s on one H200.", "r²SCAN+rVV10 spin–orbit single point with a search for a lower electronic state in our DFT code, 4 runs (108 atoms): 28 to 60 s each on one H100."]}